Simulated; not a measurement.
{"formula": "Ba3(BO3)As", "space_group": "P6_3/mmc", "property": "point defect", "of": {"defect": "O vacancy"}, "method": {"name": "HSE06 supercell at one k-point, with the atoms held where r²SCAN left them after a search in PBEsol, and corrected for its size", "program": "VASP 6.6.1, with our DFT code for the band gap and the permittivities, and pydefect 0.10.1 for the correction", "known_error": "Seven anion vacancies' levels were 0.5 eV from measured ones on average."}, "notes": ["Charges from +2 to 0 were calculated, in a supercell of 48 atoms whose images lie 9.6 Å apart. There, at one mean-value k-point, away from Γ, VASP relaxed five defect structures with PBEsol, and then, with r²SCAN, the best at each charge that the defect held. A relaxation stops, often at its first step in the second functional, once it is predicted to gain under 4 meV more in the first or 8 meV in the second, and that gain is counted. One that runs out of steps may have up to 50 meV left. The size correction (after Kumagai and Oba) uses a static permittivity of 13.6 to 15.2 by axis.", "The remaining notes are on the crystal's structure and ground state.", "The gap in r²SCAN is typically 20 to 30% too narrow, by our tests."], "caution": "Some of these results are doubtful; see the notes after them.", "values": {"host_band_gap_eV": 2.29, "stable_charges": [2, 1, 0], "further_charges_may_be_stable": true, "transition_levels": [{"charges": "+2/+1", "above_valence_band_eV": 0.28, "below_conduction_band_eV": 2.02}, {"charges": "+1/0", "above_valence_band_eV": 0.82, "below_conduction_band_eV": 1.47}]}, "structure": {"cell": {"a": 5.534, "c": 13.914}, "sites": [["Ba", "2b", 0, 0, 0.25], ["Ba", "4f", "1/3", "2/3", 0.6021], ["B", "2c", "1/3", "2/3", 0.25], ["As", "2a", 0, 0, 0], ["O", "6h", 0.4782, 0.9564, 0.25]], "relaxed_in": "r²SCAN", "starting_structure": "a measured one from the Crystallography Open Database"}, "ground_state": {"method": "r²SCAN", "program": "our DFT code", "energy_above_hull_meV_per_atom": 0, "magnetic_order": "none"}, "notes_on_the_results": {"notes": ["VASP then ran HSE06 on three of the defect's structures and on the perfect cell, with the atoms held. Those are the states that were stable in r²SCAN or might become so, and the hybrid hasn't tested any other charge. The valence-band top is the perfect cell's highest level, moved by r²SCAN's step from its k-point to the true top, and the gap of 2.3 eV is HSE06's by our DFT code.", "As the Fermi level rises through the gap, the defect's charge goes from +2 to +1, then 0. (+2/+1) lies 0.28 eV above the valence-band top and 2.02 eV below the conduction-band bottom. (+1/0) lies 0.82 eV above the valence-band top and 1.47 eV below the conduction-band bottom. No negative state was found to be stable in the gap.", "Counting from the valence-band top, the study from r²SCAN's energies, in the same gap, has (+2/+1) at 0.14 eV; (+1/0) at 0.83 eV.", "At a charge of +2, its nearest B (at first 1.39 Å away) moves about 0.45 Å outwards. At a charge of +1, with one unpaired electron and 78% of the atoms' spin on one B and two O, its nearest B (at first 1.39 Å away) moves about 0.15 Å outwards. At a charge of 0, its nearest B (at first 1.39 Å away) moves about 0.05 Å inwards.", "No run was made at a negative charge, since the search stops where PBEsol shows no level of the defect's own for more electrons, so such a state isn't ruled out. That near the valence-band top, and at so high a charge, (+2/+1) may not lie in the gap at all, given the error of the correction for the cell's size."]}, "run_times": {"this_property": ["Our DFT code, r²SCAN single point (16 atoms, 32 k-points): 8 s on 4 vCPUs (AMD EPYC).", "Our DFT code, HSE06 single point with band energies (16 atoms, 32 k-points, bands at 1 k-point): 52 s on 16 vCPUs (AMD EPYC).", "Our DFT code, r²SCAN single point with band energies (16 atoms, 81 k-points, bands at 4 k-points): 14 s on 4 vCPUs (AMD EPYC).", "Our DFT code, r²SCAN DFPT Γ-point phonons, permittivity and Born charges with their ground state (16 atoms, 50 k-points, further k-points of its own for the field's response): 59 s on 16 vCPUs (AMD EPYC).", "pydefect, finite-size charge corrections, 8 runs: 2 s each on 4 vCPUs, summing to 16 s.", "Its runs, timed or not, include those on the perfect crystal, and the semilocal search for the defect's structures."]}}